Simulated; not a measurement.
{"formula": "Ca4ZrN4", "space_group": "P-1", "property": "band gap", "method": {"name": "HSE06, without phonons or spin–orbit coupling, but for the values that name the coupling", "program": "dft", "known_error": "In our tests on 150 semiconductors to which it gave 1 to 4 eV, HSE06 missed the measured gap by 0.3 eV on average, and was up to about 1 eV too narrow in ionic ones."}, "notes": ["Coordinates of k are in the reciprocal axes of the conventional cell."], "structure": {"cell": {"a": 6.119, "b": 6.119, "c": 9.286, "alpha": 84.52, "beta": 70.74, "gamma": 68.5}, "sites": [["Ca", "2i", 0.0379, 0.248, 0.4049], ["Ca", "2i", 0.2624, 0.2439, 0.9936], ["Ca", "2i", 0.3137, 0.7291, 0.8049], ["Ca", "2i", 0.4498, 0.263, 0.5743], ["Zr", "2i", 0.1074, 0.7202, 0.2348], ["N", "2i", 0.0761, 0.4883, 0.8019], ["N", "2i", 0.1853, 0.0139, 0.6154], ["N", "2i", 0.303, 0.5138, 0.3792], ["N", "2i", 0.3106, 0.8439, 0.0432]], "relaxed_in": "r²SCAN", "starting_structure": "a calculated one from the Materials Project"}, "values": {"band_gap_eV": 2.15, "gap_type": "indirect", "valence_top_at": "zone-boundary point k = (0.5, 0.5, 0.5)", "conduction_bottom_at": "Γ", "least_direct_gap_eV": 2.25, "least_direct_gap_at": "Γ", "band_gap_with_spin_orbit_eV": 2.15}, "ground_state": {"method": "r²SCAN", "program": "dft", "energy_above_hull_meV_per_atom": 0, "band_gap_eV": 1.63, "magnetic_order": "none"}, "notes_on_the_results": {"notes": ["Spin–orbit coupling doesn't change the gap in r²SCAN on this structure, and so is taken not to change HSE06's."]}, "run_times": {"this_property": ["HSE06 single point (18 atoms, 32 k-points): 21 s on 16 vCPUs (AMD EPYC).", "r²SCAN+SOC single point with band energies (18 atoms, 32 k-points, with a search for the band edges over many further k-points): 30 s on 16 vCPUs (AMD EPYC).", "Together these used 14 vCPU-minutes.", "Of these, the runs added for a study of the band edges with spin–orbit coupling (methods run: r²SCAN+SOC) used 8.0 vCPU-minutes.", "A calculation may also rest on runs that weren't added for it."]}}